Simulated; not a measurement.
{"material": "A free film of α (corundum, R-3c) Ga2O3 with (10-10) faces, 10 layers of cations thick, at its crystal's own lattice, with 3 × (H2O taken up) on each face of the cell", "series": ["A free film of α (corundum, R-3c) Ga2O3 with (10-10) faces, 10 layers of cations thick, at its crystal's own lattice, with both faces ended alike. What changes is the ending.", "A free film of α (corundum, R-3c) Ga2O3 with (10-10) faces, 10 layers of cations thick, at its crystal's own lattice, with n × (H2O taken up) on each face of the cell. What changes is the number n."], "method": "Plane-wave PAW DFT in VASP 6.6.1, with static nuclei and a 600 eV cutoff, on a neutral periodic film of Ga40O66H12 with 14 Å of vacuum and a dipole correction. It was cut from the crystal's r²SCAN+rVV10 structure (indexed on a cell of 4.991, 4.991 and 13.437 Å at 90.0°, 90.0° and 120.0°), with a face of 4.991 × 13.437 Å at 90.0°. Energies are on a 3×1 k-mesh that is shifted off Γ. There is no vibrational energy, substrate or electrode. The learned potential PET-MAD, with an electrostatic term of ours, relaxed 1671 arrangements of a face on 3 cuts of the crystal, with the inside held, and then 96 whole films. It also relaxed 4 starts made from the forms that like films take at another thickness or strain, in a smaller cell or in a like compound. With steps from PET-MAD, r²SCAN+rVV10 relaxed 10 structures, and this is the lowest that keeps the phase. The others ended +0.05, +0.06, +0.09, +0.12, +0.13, +0.36, +0.42, +0.43 and +0.45 eV from it. No larger cell was searched, and no other phase unless this film or a like one fell into it. Every atom was free, with no symmetry. The other functionals' values are single points on that structure and on its crystal's. By our own marks, a film keeps its phase if at most a twentieth of its middle layers' bonds break, as few are new, and as vectors they lie within 0.35 Å of the crystal's on average. A bond that moves by over 1.2 Å counts as broken.", "known_errors": ["r²SCAN+rVV10's adsorption energies of water, with no vibrations, against 10 heats measured on oxides' powders: 39% off on average (our mark is 25%), and 10 are too large in size; the changes between them are 59% off (mark 50%), and 26 of 33 go the right way. This missed our marks.", "r²SCAN+rVV10's adsorption energies of water and ammonia, with no vibrations, against 6 from thermal desorption off single faces of TiO2 and MgO: 24% off on average (our mark is 25%), and 5 are too large in size; the changes between them are 40% off (mark 50%), and 6 of 6 go the right way. This met our marks.", "r²SCAN+rVV10's surface energies with water, against 7 measured on powders: 62% off on average (our mark is 25%), and 0 are too large in size; the changes between them are 92% off (mark 50%), and 13 of 17 go the right way. This missed our marks.", "The crystals' ionisation energies in HSE06, one-shot or self-consistent, against 9 from photoemission on oxides and GaN: 7% off on average (our mark is 10%), and 3 are too large in size; the changes between them are 71% off (mark 50%), and 24 of 27 go the right way. This missed our marks.", "A search with twice the effort, from another seed, found a lower form, by over 0.02 J/m², in 3 of 34 films with an ending or moved ions that keep their phase. The largest gain was 0.09 J/m², or 8% of their mean surface energy.", "The records give the forms so found, but a film with no such start may have missed as much.", "With hydrogen on the faces, the levels depend on which of several nearly tied arrangements is lowest. In 33 of our first 94 watered films with several forms, those within 0.1 eV of each other differed by over 0.5 eV in the vacuum's step, and by up to 1.9 eV, or 30% of an ionisation energy.", "In PBEsol, Quantum ESPRESSO's energies for each area differ from VASP's by 1.1% on average, in 82 of our bare films.", "On average over the 11 of our bare Ga2O3 films that had both, one-shot HSE06 differs from self-consistent HSE06 by 0.3% in the energy for each area, +0.09 eV (+1.2%) in the ionisation energy and +0.02 eV (+0.5%) in the gap."], "doubts": ["It was cut through a plane of cations, which left at least one face grooved or stepped, with its outer plane only partly filled. Its layers here are equal groups of cations in order of their heights as cut, and one may span two planes."], "thickness_at_the_crystal's_density_nm": 1.44, "r²SCAN+rVV10_phase": "Of the 144 bonds that its middle has as cut, it has broken 2, and it has made 0 new. As vectors they lie 0.08 Å from the crystal's. The coordination there is 5.7. So it keeps its phase.", "energies": {"about": "The film's energy over that of its crystal and the gases, for the area of its two faces, so it's their mean. The cell takes up 6 H2O, as free molecules at 0 K.", "surface_energy_J_per_m2": {"r²SCAN+rVV10": 0.672, "r²SCAN": 0.5, "PBEsol": 0.365, "LDA": 0.306, "spread_as_percent_of_the_main_value": 54}, "the_compound's_usual_phase": "β (C2/m)", "the_film's_energy_over_that_phase's_crystal_and_the_gases_meV_per_cation": {"r²SCAN+rVV10": 139.2, "r²SCAN": 133.1, "PBEsol": 101.2, "LDA": 57.9}, "its_own_crystal's_part_of_that_meV_per_cation": {"r²SCAN+rVV10": -1.3, "r²SCAN": 28.6, "PBEsol": 24.7, "LDA": -6.1}, "coverage": "4.47 × (H2O taken up) per nm²", "energy_of_the_change_from_the_bare_film_eV": {"for": "each (H2O taken up)", "r²SCAN+rVV10": -1.896, "r²SCAN": -1.771, "PBEsol": -1.722, "LDA": -2.17, "methods_agree_on_the_sign": "yes"}}, "r²SCAN+rVV10_stress": {"about": "The film's stress beyond its crystal's, as the mean of its two faces. It's positive where a face would shrink, and x is along the cell's first axis.", "surface_stress_N_per_m": {"xx": -2.1, "yy": -3.02, "xy": 0.07}}, "levels_eV": {"the_top's_vacuum_over_the_bottom's": {"r²SCAN+rVV10": 0.0, "r²SCAN": 0.0, "PBEsol": 0.0, "LDA": 0.0}}, "r²SCAN+rVV10_structure": {"about": "Coordinations are Hoppe's effective ones, with their weighted bond lengths. An anion's charge is Bader's, with its hydrogens'. A face's anions are those down to 1.2 Å under its outer layer of cations.", "space_group_within_0.05_A": "P-1", "its_cut_leaves_two_like_faces": true, "the_crystal": {"coordination": 5.7, "bond_A": 1.984, "bader_charge_e": 1.97, "anions": ["6 O on 4 cations at 2.00 Å, -1.32 e"]}, "layers_of_cations_from_the_top": {"coordination": [4.2, 5.6, 5.7, 5.7, 5.7, 5.7, 5.7, 5.7, 5.6, 4.2], "bond_A": [1.868, 1.974, 1.973, 1.986, 1.983, 1.983, 1.986, 1.973, 1.974, 1.868], "bader_charge_e": [1.92, 1.98, 1.98, 1.98, 1.98, 1.98, 1.98, 1.98, 1.98, 1.92]}, "each_face's_anions_and_any_foreign_ones_inside": {"top": ["4 O on 3 cations at 1.91 Å, -1.28 e", "2 O on 4 cations at 1.97 Å, -1.32 e", "3 OH on 1 cation at 1.83 Å, -0.64 e", "2 OH on 2 cations at 1.88 Å, -0.65 e", "1 OH on 3 cations at 2.06 Å, -0.66 e"], "bottom": ["4 O on 3 cations at 1.91 Å, -1.28 e", "2 O on 4 cations at 1.97 Å, -1.32 e", "3 OH on 1 cation at 1.83 Å, -0.64 e", "2 OH on 2 cations at 1.88 Å, -0.65 e", "1 OH on 3 cations at 2.06 Å, -0.66 e"]}, "cell_A": [[4.991, 0.0, 0.0], [0.0, 13.437, 0.0], [0.0, 0.0, 32.2]], "fractional_positions": {"H": "0.4708 0.7894 0.7823; 0.8800 0.2836 0.7512; 0.1323 0.7648 0.7464; 0.9581 0.1275 0.7306; 0.7166 0.0606 0.7017; 0.4597 0.2500 0.6996; 0.5404 0.7500 0.3004; 0.2832 0.9394 0.2984; 0.0417 0.8727 0.2694; 0.8663 0.2349 0.2535; 0.1199 0.7165 0.2488; 0.5275 0.2095 0.2177", "O": "0.4089 0.7337 0.7661; 0.9635 0.7828 0.7312; 0.7566 0.5689 0.7277; 0.8381 0.2469 0.7263; 0.9795 0.0550 0.7261; 0.1510 0.4242 0.7200; 0.5547 0.0823 0.6851; 0.3075 0.5929 0.6830; 0.3034 0.8967 0.6806; 0.6904 0.4165 0.6769; 0.3464 0.2559 0.6749; 0.6539 0.7445 0.6722; 0.8342 0.9146 0.6393; 0.1495 0.4162 0.6378; 0.8134 0.2488 0.6357; 0.1887 0.7472 0.6314; 0.1699 0.0828 0.6311; 0.8305 0.5808 0.6303; 0.3581 0.2500 0.5938; 0.6420 0.7483 0.5921; 0.7075 0.0831 0.5898; 0.2948 0.5814 0.5891; 0.3427 0.9171 0.5855; 0.6529 0.4161 0.5845; 0.1574 0.0845 0.5494; 0.8444 0.5827 0.5483; 0.8011 0.9175 0.5456; 0.1983 0.4157 0.5448; 0.8539 0.2496 0.5414; 0.1449 0.7500 0.5399; 0.6541 0.4163 0.5039; 0.3450 0.9169 0.5039; 0.3081 0.2491 0.5002; 0.6917 0.7507 0.4998; 0.6547 0.0829 0.4962; 0.3458 0.5835 0.4961; 0.8549 0.2498 0.4601; 0.1459 0.7502 0.4587; 0.8017 0.5841 0.4552; 0.1986 0.0823 0.4545; 0.1555 0.4171 0.4517; 0.8423 0.9153 0.4507; 0.3470 0.5838 0.4155; 0.6570 0.0828 0.4145; 0.7052 0.4184 0.4109; 0.2923 0.9168 0.4103; 0.3578 0.2516 0.4078; 0.6418 0.7499 0.4062; 0.1696 0.4191 0.3697; 0.8300 0.9170 0.3689; 0.8110 0.2527 0.3686; 0.1865 0.7511 0.3643; 0.8506 0.5837 0.3621; 0.1654 0.0853 0.3607; 0.3458 0.2554 0.3277; 0.6536 0.7440 0.3251; 0.3097 0.5834 0.3231; 0.6963 0.1032 0.3194; 0.6928 0.4070 0.3170; 0.4451 0.9176 0.3149; 0.8491 0.5757 0.2799; 0.0204 0.9452 0.2739; 0.1617 0.7532 0.2737; 0.2436 0.4310 0.2723; 0.0351 0.2171 0.2688; 0.5894 0.2656 0.2337", "Ga": "0.6585 0.7014 0.7273; 0.4680 0.4875 0.7130; 0.2142 0.0275 0.6854; 0.9978 0.3173 0.6827; 0.9799 0.5231 0.6800; 0.9989 0.8151 0.6733; 0.4827 0.6445 0.6343; 0.5235 0.1482 0.6337; 0.4986 0.8531 0.6331; 0.4959 0.3564 0.6320; 0.9956 0.9779 0.5925; 0.0107 0.1885 0.5899; 0.9990 0.4774 0.5896; 0.9866 0.6867 0.5880; 0.5018 0.0215 0.5452; 0.4961 0.5218 0.5446; 0.4928 0.8118 0.5442; 0.5061 0.3108 0.5440; 0.0030 0.3544 0.5004; 0.0056 0.1428 0.5000; 0.9940 0.8570 0.5000; 0.9969 0.6453 0.4996; 0.4938 0.6891 0.4560; 0.5070 0.1879 0.4558; 0.5039 0.4780 0.4554; 0.4979 0.9782 0.4549; 0.0132 0.3132 0.4120; 0.0010 0.5225 0.4103; 0.9892 0.8113 0.4101; 0.0041 0.0219 0.4075; 0.5041 0.6434 0.3679; 0.5010 0.1469 0.3670; 0.4763 0.8517 0.3664; 0.5173 0.3554 0.3656; 0.0008 0.1849 0.3267; 0.0204 0.4769 0.3199; 0.0022 0.6827 0.3172; 0.7856 0.9724 0.3147; 0.5322 0.5124 0.2870; 0.3403 0.2983 0.2726"}}, "notes_on_the_results": {"doubts": ["The bare film that its change counts from lies on another cut of the crystal, so that change includes rearranging the film from one cut to the other."]}, "run_times": ["a crystal's r²SCAN+rVV10 relaxation in VASP, with steps from PET-MAD, 2 runs (10 atoms): 616 to 629 s each on 16 vCPUs (AMD EPYC).", "a search of the faces with the learned potential PET-MAD, 10 runs (100 to 118 atoms): 331 to 891 s each on 16 vCPUs (AMD EPYC, Intel Xeon).", "a film's r²SCAN+rVV10 relaxation in VASP, with steps from PET-MAD, 17 runs (100 to 118 atoms): 1,104 to 6,819 s each on 32 vCPUs (AMD EPYC, Intel Xeon).", "relaxations with the learned potential PET-MAD, 7 runs (100 to 118 atoms): 40 to 94 s each on 8 vCPUs (AMD EPYC, Intel Xeon).", "a film's single points in VASP, in r²SCAN+rVV10, r²SCAN, PBEsol and the LDA, with Bader's charges by critic2, 2 runs (100 to 118 atoms): 2,784 to 5,606 s each on 32 vCPUs (Intel Xeon).", "a crystal's single points in VASP, in r²SCAN+rVV10, r²SCAN, PBEsol and the LDA, with Bader's charges by critic2 (10 atoms): 766 s on 8 vCPUs (Intel Xeon).", "a crystal's single points in VASP, in r²SCAN+rVV10, r²SCAN, PBEsol and the LDA, with Bader's charges by critic2, 2 runs (10 atoms): 281 to 400 s each on 16 vCPUs (AMD EPYC, Intel Xeon).", "an HSE06 single point in VASP, with no result as it stopped with an error: 6,637 s on 32 vCPUs (AMD EPYC).", "a film's one-shot HSE06 single point in VASP, after one in r²SCAN+rVV10 (100 atoms): 5,734 s on 32 vCPUs (AMD EPYC).", "a crystal's one-shot HSE06 single point in VASP, after one in r²SCAN+rVV10, 3 runs (10 atoms): 357 to 2,073 s each on 16 vCPUs (AMD EPYC, Intel Xeon).", "a molecule's r²SCAN+rVV10 relaxation in VASP, and its single points in the other functionals (3 atoms): 457 s on 16 vCPUs (AMD EPYC)."]}